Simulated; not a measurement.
{"formula": "NiH", "space_group": "Fm-3m", "property": "plasma frequency and Fermi velocity", "method": {"name": "r²SCAN", "program": "The DFT code and BoltzTraP2 26.3.1", "known_error": "In our tests on 28 metals, its plasma frequencies missed the measured ones by 13% in the median and were mostly too high, most of all in the magnets Fe and FeSn, at 1.7 and 2.6 times the measured."}, "notes": ["BoltzTraP2 interpolated the bands from 455 irreducible k-points. The sums over the Fermi surface are at 300 K, without spin–orbit coupling. The plasma frequency is Drude's, unscreened. All electrons are taken to have one mean free path λ, which isn't calculated. Correlations that make electrons heavier are left out."], "caution": "The crystal's structure or ground state is in some doubt; see the notes after the results.", "values": {"plasma_frequency_eV": 5.85, "rms_fermi_velocity_1e5_m_per_s": 4.7, "resistivity_times_mean_free_path_1e-16_ohm_m2": 6.95}, "structure": {"cell": {"a": 3.68}, "sites": [["Ni", "4a", 0, 0, 0], ["H", "4b", 0.5, 0.5, 0.5]], "relaxed_in": "r²SCAN", "starting_structure": "a calculated one from the Materials Project"}, "ground_state": {"method": "r²SCAN", "program": "dft", "energy_above_hull_meV_per_atom": 6, "magnetic_order": "none"}, "notes_on_the_results": {"notes": ["On their own k-mesh, these sums have 0.37 states per eV and atom at the Fermi level.", "The remaining notes are on the crystal's structure and ground state.", "Learned potentials relaxed some other structures of this formula and put them higher, and DFT didn't calculate them, so one may still be lower."]}, "run_times": {"this_property": ["r²SCAN single point with band energies, 3 runs (2 atoms, 15×15×15 k-mesh): from 4 s (bands at 195 k-points) to 6 s (bands at 455 k-points) on 4 vCPUs (AMD EPYC), summing to 15 s.", "BoltzTraP2, band interpolation and Boltzmann transport, 2 runs (2 atoms, 3 bands): 9 s (195 irreducible k-points) and 12 s (455 irreducible k-points) on 4 vCPUs (AMD EPYC).", "Together these used 2.4 vCPU-minutes."]}}